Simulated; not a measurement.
{"formula": "InBO3", "space_group": "R-3c", "property": "point defect", "of": {"defect": "Si on B's site"}, "method": {"name": "DD-RSH-CAM supercell at one k-point, with the atoms held where r²SCAN left them after a search in PBEsol, and corrected for its size", "program": "VASP 6.6.1, with our DFT code for the band gap and the permittivities, and pydefect 0.10.1 for the correction", "known_error": "Seventeen donors' levels were 0.19 eV from measured ones on average, but the six deeper than 0.1 eV were 0.4 off and the worst 1.7."}, "notes": ["Charges from +1 to −1 were calculated, in a supercell of 80 atoms whose images lie 9.7 Å apart. There, at one mean-value k-point, away from Γ, VASP relaxed seven defect structures with PBEsol, and then, with r²SCAN, the best at each charge that the defect held. A relaxation stops, often at its first step in the second functional, once it is predicted to gain under 4 meV more in the first or 8 meV in the second, and that gain is counted. One that runs out of steps may have up to 50 meV left. The size correction (after Kumagai and Oba) uses a static permittivity of 9.3 to 9.5 by axis.", "Only the nearest neighbours are listed, so longer bonds may be left out.", "In our tests on nine oxides of Zn, Cd or main-group metals, DD-RSH-CAM's gap was always wider than the measured one, by 0.7 eV on average. So this gap may be too wide, and levels may lie nearer one edge or both than is given.", "The remaining notes are on the crystal's structure and ground state.", "The gap in r²SCAN is typically 20 to 30% too narrow, by our tests."], "caution": "Some of these results are doubtful; see the notes after them.", "structure": {"cell": {"a": 4.841, "c": 15.511}, "sites": [["In", "6b", 0, 0, 0], ["B", "6a", 0, 0, 0.25], ["O", "18e", 0.2844, 0, 0.25]], "relaxed_in": "r²SCAN", "starting_structure": "a measured one from the Crystallography Open Database"}, "values": {"host_band_gap_eV": 6.4, "stable_charges": [1, 0, -1], "transition_levels": [{"charges": "+1/0", "above_valence_band_eV": 5.68, "below_conduction_band_eV": 0.71}, {"charges": "0/-1", "above_valence_band_eV": 6.2, "below_conduction_band_eV": 0.2}]}, "ground_state": {"method": "r²SCAN", "program": "our DFT code", "energy_above_hull_meV_per_atom": 0, "magnetic_order": "none"}, "notes_on_the_results": {"notes": ["VASP then ran DD-RSH-CAM on three of the defect's structures and on the perfect cell, with the atoms held. Those are the states that were stable in r²SCAN or might become so, and the hybrid hasn't tested any other charge. The valence-band top is the perfect cell's highest level, moved by r²SCAN's step from its k-point to the true top, and the gap of 6.4 eV is DD-RSH-CAM's by our DFT code. DD-RSH-CAM's share of exact exchange falls from 100% at short range to 29% at long range, which is the inverse of the crystal's electronic permittivity, and is half way between at 0.3 Å.", "As the Fermi level rises through the gap, the defect's charge goes from +1 to 0, then −1. (+1/0) lies 5.68 eV above the valence-band top and 0.71 eV below the conduction-band bottom. (0/−1) lies 6.20 eV above the valence-band top and 0.20 eV below the conduction-band bottom.", "Counting from the valence-band top, the study from r²SCAN's energies, in HSE06's gap of 4.7 eV, has (+1/0) at 4.32 eV. That puts (+1/0) 0.38 eV below HSE06's conduction-band bottom.", "At a charge of +1, it has 3 O at 1.56 Å, where B had 3 O at 1.38 Å. At a charge of 0, with one unpaired electron and 42% of the atoms' spin on one Si, it has 3 O at 1.62 Å, where B had 3 O at 1.38 Å, and lies 0.4 Å off the site. At a charge of −1, it has 3 O at 1.66 Å, where B had 3 O at 1.38 Å, and lies 0.6 Å off the site.", "Not every starting structure settled in the search for a distortion that traps an electron at a charge of +1, so a lower state at a charge of 0 may have been missed."]}, "run_times": {"this_property": ["Our DFT code, r²SCAN DFPT permittivity and Born charges with their ground state (10 atoms, 108 k-points, further k-points of its own for the field's response): 11 s on 4 vCPUs (Intel Xeon 6975P-C).", "Our DFT code, RPA@r²SCAN dielectric matrix at one q-point with its ground state (10 atoms, 4 k-points, 942 empty bands, 150 eV screening cutoff): 4 s on 16 vCPUs (AMD EPYC).", "Our DFT code, DD-RSH-CAM single point (10 atoms, 4×4×4 k-mesh): 7 s on 16 vCPUs (AMD EPYC).", "Our DFT code, r²SCAN single point (10 atoms, 108 k-points): 4 s on 4 vCPUs (AMD EPYC 9R45).", "Our DFT code, HSE06 single point (10 atoms, 4×4×4 k-mesh): 5 s on 16 vCPUs (AMD EPYC).", "Our DFT code, r²SCAN single point with band energies (10 atoms, 196 k-points, bands at 4 k-points): 6 s on 4 vCPUs (Intel Xeon 6975P-C).", "Our DFT code, r²SCAN DFPT Γ-point phonons, permittivity and Born charges with their ground state (10 atoms, 108 k-points, further k-points of its own for the field's response): 21 s on 4 vCPUs (Intel Xeon 6975P-C).", "pydefect, finite-size charge corrections, 15 runs: 2 to 3 s each on 4 vCPUs, summing to 38 s.", "Its runs, timed or not, include those on the perfect crystal, and the semilocal search for the defect's structures."]}}